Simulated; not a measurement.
{"reaction": "BCl(OH)2 → B(OH)2 + Cl", "what": "Loss of Cl from chlorodihydroxyborane as a radical, in the gas", "ligands": {"OH": "hydroxo"}, "about": "Each species is calculated as one uncharged molecule in vacuum, in its lowest form found, whatever its form in a real solid, liquid or vapour. Molecules are chosen to fill series, and some have never been made.", "series": ["Loss of Cl from MCl(OH)2 as a radical, in the gas", "Loss of X from B(OH)2X as a radical, in the gas", "Loss of Cl from BClZ2 as a radical, in the gas", "Loss of Cl from BClₙ(OH)₃₋ₙ as a radical, in the gas"], "method": {"program": "The DFT code, in Gaussian basis sets, with all electrons and scalar relativity (X2C).", "structures": "Shapes, conformers and spins were searched with the learned potential OrbMol-v2. The lowest few of each spin were then relaxed in PBE0-D3(BJ), which also gave the harmonic vibrations. That used x2c-TZVPPall on C and H, and the energies' basis on other atoms.", "energies": "Single points on those structures, each with a search for lower electronic states, in x2c-TZVPPall (quadruple zeta from K on) with added diffuse functions, and with no counterpoise correction. Open shells are unrestricted, and so is a singlet where that lowers it. Each species has the spin that is lowest in ωB97M-V, which is the main method. ωB97M(2) is a double hybrid.", "CCSD(T)": "On restricted Hartree–Fock orbitals, in x2c-TZVPPall, plus MP2's change on going to x2c-QZVPPall with added diffuse functions. Hf to Hg instead have cc-pwCVTZ-PP and cc-pwCVQZ-PP, with core potentials. The valence is correlated, with any shells just under it, and the rest is frozen. It isn't extrapolated to a complete basis.", "thermal_terms": "An ideal gas at 1 bar, of rigid rotors with PBE0-D3(BJ)'s unscaled harmonic vibrations. The entropy of modes under about 100 cm⁻¹ is damped by Grimme's formula. Only one conformer counts, so entropies and free energies of floppy molecules are rough. All the methods share these terms, and the spin–orbit shift.", "charges_and_bond_orders": "Intrinsic charges and spin populations come from the DFT code's own form of intrinsic atomic orbitals, and bond orders are Wiberg–Mayer indices in similar orbitals.", "spin_orbit_coupling": "Only degenerate radicals' first-order lowering is counted, from their PBE0 orbitals, or for a free atom from the DFT code's built-in PBE atom."}, "check_against_measurements": "This reaction counts as unchecked, as the check had too few cases like it. On 36 measured main-group bond enthalpies (nearly all to H, halogens or alkyls, and none of them to Ga or In), ωB97M-V is off by a mean of 10 kJ/mol (3.1%), and passes the marks that were set beforehand.", "check_of_the_search": "Of 139 random reactions that were searched again, with 2.5 times the effort and other random starts, 0 of 263 species and 2 of 32 saddles came out over 4 kJ/mol lower. The largest fall in a barrier was 41 kJ/mol (13%). The reaction enthalpies moved by a mean of 0.1 kJ/mol (0.04%). That leaves out 1 whose repeat hadn't ended.", "products_less_reactants": {"enthalpy_at_298_K_kJ_per_mol": {"ωB97M-V": 516.4, "PBE0-D3(BJ)": 502.3, "r²SCAN-D4": 497.9, "ωB97M(2)": 509.8, "CCSD(T)": 503.5}, "agreement": "The 5 values agree on its sign. They span 19 kJ/mol, or 4% of ωB97M-V's.", "its_parts_kJ_per_mol": {"ωB97M-V electronic energy": 525.9, "spin–orbit shift": -3.7, "PBE0-D3(BJ) zero-point energy": -10.2, "heating to 298 K": 4.5}, "PBE0-D3(BJ)_entropy_at_298_K_J_per_mol_K": 137, "ωB97M-V_Gibbs_energy_at_1_bar_kJ_per_mol": {"298 K": 476, "500 K": 448, "700 K": 420}, "D3(BJ)_dispersion's_part_of_PBE0's_value_kJ_per_mol": 4.0}, "the_broken_bond_in_PBE0-D3(BJ)": {"ligand": "Cl", "distances_Å": {"B–Cl": 1.788}, "bond_order": 1.07, "relaxed_force_constant_N_per_m": 301, "ligand's_intrinsic_charge_e": -0.18, "ligand's_Bader_charge_e": -0.74, "electronic_energy_to_part_the_unrelaxed_fragments_kJ_per_mol": 511, "their_relaxation_afterwards_kJ_per_mol": {"the rest": 0, "the ligand": 0}}, "ceilings_on_the_rate": {"method": "A rough ceiling, as no path was searched: the equilibrium constant, times the rate at which the two products would rejoin if every collision of hard spheres 5 Å across did so, and at most kT/h. A barrier to rejoining, a change of spin or the need to line up makes the real rate lower, perhaps by powers of ten. It's the forward rate alone, in the high-pressure limit, so a small molecule at a reactor's pressure can be far slower, and a surface far faster. The rates aren't checked against measurements, and an error of 10 kJ/mol changes one 8-fold at 300 °C. The methods share their entropies, whose error can be tenfold too, and isn't in the spread.", "200 °C": {"log10_of_the_rate_per_s": {"ωB97M-V": -39.9, "PBE0-D3(BJ)": -38.3, "r²SCAN-D4": -37.9, "ωB97M(2)": -39.2, "CCSD(T)": -38.5}, "spread_across_methods_in_powers_of_ten": 2.0, "in_ωB97M-V": {"set_by": "the products' parting", "ΔH_kJ_per_mol": 517, "log10_of_the_prefactor_of_exp(−ΔH/RT)_per_s": 17.2}}, "300 °C": {"log10_of_the_rate_per_s": {"ωB97M-V": -30.0, "PBE0-D3(BJ)": -28.7, "r²SCAN-D4": -28.3, "ωB97M(2)": -29.4, "CCSD(T)": -28.8}, "spread_across_methods_in_powers_of_ten": 1.7, "in_ωB97M-V": {"set_by": "the products' parting", "ΔH_kJ_per_mol": 518, "log10_of_the_prefactor_of_exp(−ΔH/RT)_per_s": 17.2}}, "400 °C": {"log10_of_the_rate_per_s": {"ωB97M-V": -23.0, "PBE0-D3(BJ)": -21.9, "r²SCAN-D4": -21.6, "ωB97M(2)": -22.5, "CCSD(T)": -22.0}, "spread_across_methods_in_powers_of_ten": 1.4, "in_ωB97M-V": {"set_by": "the products' parting", "ΔH_kJ_per_mol": 518, "log10_of_the_prefactor_of_exp(−ΔH/RT)_per_s": 17.2}}}, "species": [{"species": "BCl(OH)2", "name": "chlorodihydroxyborane", "formula": "H2BClO2", "spin": "singlet", "starts_relaxed": {"by the learned potential": 32, "by DFT, until clearly higher": 4}, "in_PBE0-D3(BJ)": {"bonds_to_the_centre": [{"ligand": "Cl", "count": 1, "distances_Å": {"B–Cl": 1.788}, "bond_order": 1.07, "relaxed_force_constant_N_per_m": 301, "ligand's_intrinsic_charge_e": -0.18}, {"ligand": "OH", "count": 2, "distances_Å": {"B–O": 1.349}, "bond_order": 1.15, "relaxed_force_constant_N_per_m": 666, "ligand's_intrinsic_charge_e": -0.19}], "angles_degrees": {"Cl–B–O": [121], "O–B–O": [119]}, "centre's_charge_e": {"intrinsic": 0.56, "Bader": 2.3}, "dipole_moment_D": 1.0, "highest_filled_level_eV": -9.3, "orbital_gap_eV": 8.86, "zero_point_energy_kJ_per_mol": 93.7, "entropy_at_298_K_J_per_mol_K": 282, "strongest_harmonic_infrared_bands_[cm⁻¹,km/mol]": [[561, 178], [1002, 290], [1267, 558], [1505, 290], [3931, 201]], "atoms_Å": "B 0.000 0.000 0.000; Cl -0.959 -0.671 -1.352; O 0.443 1.273 -0.038; H 0.193 1.740 -0.836; O 0.292 -0.758 1.076; H -0.059 -1.647 1.023"}}, {"species": "B(OH)2", "name": "dihydroxoboron", "formula": "H2BO2", "spin": "doublet", "⟨S²⟩_in_ωB97M-V": 0.752, "starts_relaxed": {"by the learned potential": 32, "by DFT, until clearly higher": 4}, "in_PBE0-D3(BJ)": {"bonds_to_the_centre": [{"ligand": "OH", "count": 2, "distances_Å": {"B–O": 1.348}, "bond_order": 1.23, "relaxed_force_constant_N_per_m": 651, "ligand's_intrinsic_charge_e": -0.19}], "angles_degrees": {"O–B–O": [120]}, "centre's_charge_e": {"intrinsic": 0.38, "Bader": 1.62}, "centre's_intrinsic_spin_population": 0.88, "dipole_moment_D": 1.55, "highest_filled_level_eV": -5.85, "orbital_gap_eV": 4.39, "zero_point_energy_kJ_per_mol": 83.4, "entropy_at_298_K_J_per_mol_K": 253, "strongest_harmonic_infrared_bands_[cm⁻¹,km/mol]": [[542, 148], [945, 284], [1216, 169], [1472, 302], [3939, 286]], "atoms_Å": "B 0.000 0.000 0.000; O 0.240 -0.596 -1.185; H 0.555 0.009 -1.855; O -0.450 -0.720 1.047; H -0.586 -0.196 1.835"}}, {"species": "Cl", "name": "chlorine atom", "formula": "Cl", "smiles": "[Cl]", "spin": "doublet", "⟨S²⟩_in_ωB97M-V": 0.752}], "run_times": ["search over shapes, conformers and spins, with the learned potential OrbMol-v2, 2 runs (5 to 6 atoms): 17 to 28 s each on 4 vCPUs (AMD EPYC).", "PBE0-D3(BJ) relaxations and vibrations, in the DFT code, 3 runs (1 to 6 atoms): 5 to 78 s each on 4 vCPUs (AMD EPYC, Intel Xeon).", "single points in four functionals, with PBE0's charges and bond orders, in the DFT code, 3 runs (1 to 6 atoms): 7 to 31 s each on 4 vCPUs (AMD EPYC, Intel Xeon).", "CCSD(T) in a triple-zeta basis, and MP2 in a quadruple-zeta one, in the DFT code (6 atoms): 14 s on 8 vCPUs (AMD EPYC).", "CCSD(T) in a triple-zeta basis, and MP2 in a quadruple-zeta one, in the DFT code, 2 runs (1 to 5 atoms): 4 to 17 s each on 4 vCPUs (AMD EPYC).", "PBE0-D3(BJ) single points of the two unrelaxed fragments, in the DFT code (5 atoms): 5 s on 4 vCPUs (AMD EPYC)."]}